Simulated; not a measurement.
{"formula": "La3Pd4Al7", "space_group": "C2/m", "property": "electric field gradients and quadrupole couplings", "method": {"name": "r²SCAN", "program": "our DFT code", "known_error": "In our tests on 74 crystals, 83 quadrupole couplings of various elements lay typically 10% from the measured ones, and within 25% four times in five, though small ones can be far off."}, "notes": ["The gradients are for atoms at rest. Vzz is the tensor's principal value of largest size. A coupling is the size of eQVzz/h, for the isotope's tabulated quadrupole moment Q (Stone, IAEA, INDC(NDS)-0833, 2021). A site's number counts its element's sites in the structure's order."], "caution": "Some of these results are doubtful; see the notes after them.", "values": {"sites": {"La1": {"Vzz_1e21_V_per_m2": -9.32, "asymmetry": 0.18, "isotope": "139La", "quadrupole_coupling_size_MHz": 46.4, "highest_NQR_line_MHz": 9.91}, "La2": {"Vzz_1e21_V_per_m2": -8.29, "asymmetry": 0.74, "isotope": "139La", "quadrupole_coupling_size_MHz": 41.3, "highest_NQR_line_MHz": 8.33}, "Pd1": {"Vzz_1e21_V_per_m2": 11.5, "asymmetry": 0.44, "isotope": "105Pd", "quadrupole_coupling_size_MHz": 184, "highest_NQR_line_MHz": 53.3}, "Pd2": {"Vzz_1e21_V_per_m2": -4.51, "asymmetry": 0.96, "isotope": "105Pd", "quadrupole_coupling_size_MHz": 72.0, "highest_NQR_line_MHz": 19.2}, "Al1": {"Vzz_1e21_V_per_m2": -1.78, "asymmetry": 0.32, "Vzz_axis": "at 55° to its shortest bond (to Pd)", "isotope": "27Al", "quadrupole_coupling_size_MHz": 6.31, "highest_NQR_line_MHz": 1.85}, "Al2": {"Vzz_1e21_V_per_m2": 2.58, "asymmetry": 0.3, "Vzz_axis": "at 84° to its shortest bond (to Pd)", "isotope": "27Al", "quadrupole_coupling_size_MHz": 9.16, "highest_NQR_line_MHz": 2.7}, "Al3": {"Vzz_1e21_V_per_m2": 1.35, "asymmetry": 0.38, "Vzz_axis": "at 84° to its shortest bond (to Pd)", "isotope": "27Al", "quadrupole_coupling_size_MHz": 4.8, "highest_NQR_line_MHz": 1.4}, "Al4": {"Vzz_1e21_V_per_m2": -1.97, "asymmetry": 0.6, "Vzz_axis": "at 25° to its shortest bond (to Pd)", "isotope": "27Al", "quadrupole_coupling_size_MHz": 6.99, "highest_NQR_line_MHz": 1.97}}}, "structure": {"cell": {"a": 15.838, "b": 4.389, "c": 9.645, "beta": 124.09}, "sites": [["La", "2a", 0, 0, 0], ["La", "4i", 0.3067, 0, 0.3066], ["Pd", "4i", 0.1169, 0, 0.8435], ["Pd", "4i", 0.3402, 0, 0.7124], ["Al", "2c", 0, 0, 0.5], ["Al", "4i", 0.1474, 0, 0.4205], ["Al", "4i", 0.3195, 0, 0.9794], ["Al", "4i", 0.4963, 0, 0.7055]], "relaxed_in": "r²SCAN", "starting_structure": "a calculated one from the Alexandria database"}, "ground_state": {"method": "r²SCAN", "program": "our DFT code", "energy_above_hull_meV_per_atom": 48, "magnetic_order": "none"}, "notes_on_the_results": {"notes": ["By Löwdin's projections, Al1's p orbital along the axis of Vzz holds 0.81 electrons, and the two across it 0.70 each on average; Al2's p orbital along the axis of Vzz holds 0.63 electrons, and the two across it 0.77 each on average; Al4's p orbital along the axis of Vzz holds 0.80 electrons, and the two across it 0.71 each on average. These counts move charge from anions to cations, so they compare only between sites with like neighbours, and to about 0.03 electron. In our tests an imbalance of under 0.2 electron followed the gradient poorly.", "The gradient at Pd1 and Pd2 is what is left of large parts that cancel. In our repeats of gradients over 0.3 × 10²¹ V/m² that passed our other checks, our DFT code's and VASP's sizes differed by over a quarter at 3 of 36 sites of Pd and 12 of 55 of Pt.", "At La1, La2, Pd1 and Pd2, a coarser mesh of k-points may change the gradient by up to a quarter, or by 0.04 × 10²¹ V/m² where it is small.", "Where the asymmetry is near 1, Vzz's sign and axis say little."]}, "run_times": {"this_property": ["Our DFT code, r²SCAN single point with electric field gradients, 2 runs (14 atoms): 11 s (375 k-points) and 23 s (675 k-points) on 16 vCPUs (AMD EPYC).", "Our DFT code, r²SCAN single point (14 atoms, 375 k-points): 21 s on 16 vCPUs (AMD EPYC).", "Together these used 15 vCPU-minutes."]}}